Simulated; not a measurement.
{"formula": "Ag3GeCl2F6", "space_group": "C2/m", "property": "orbital make-up of the electronic states", "method": {"name": "r²SCAN, with Löwdin's projections of the states", "program": "our DFT code", "known_error": "In our tests on 61 crystals, our DFT code and VASP agreed within 0.05 eV on a centre and 1 point on a share nine times in ten, but another choice of orbitals often changes a share by 10 to 60% of itself, and typically moves a centre by 0.1 eV, or by 0.3 for an early metal's d and 0.7 for a metal's p."}, "notes": ["Our DFT code projects the states on free atoms' orbitals, made orthogonal by Löwdin's method, and our own script averages over energy, so counts and shares are approximate.", "A shell's centre is the mean energy of the middle 80% of its filled states, over all its element's atoms, and its marks are the means around their 10% and 90% points. Its count includes its share of the bonds, so a formally empty shell has one too.", "What a shell has below the lowest energy that is counted, as in the 2s bands of N, O and F, is left out, so its count can be short.", "Energies are from the Fermi level, and states are counted down to −12 eV, or −17 for Ge 4s. A shell may have gaps between its marks, so its centre is a mean and needn't be a level. Weight in a distant band can pull a mark far out, and the centre too.", "Densities of states are of both spins, and are converged to about 5%, except beside narrow peaks and in dips. Those at the Fermi level are averaged over about 0.1 eV, so beside a steep edge they take in its tail.", "The rest of the states lies in shells that aren't named, such as most elements' outer s, or in no orbital, as between the atoms. Most metals' empty p shells aren't projected on, so their neighbours' counts and shares take in part of that weight.", "The remaining notes are on the crystal's structure and ground state.", "Without a U, r²SCAN can turn an insulating oxide or halide with moments into a metal.", "r²SCAN can give a metal moments that are too large, or that the real one lacks, and can choose the wrong order."], "caution": "The crystal's structure or ground state is in some doubt; see the notes after the results.", "structure": {"cell": {"a": 12.651, "b": 6.36, "c": 4.749, "beta": 88.77}, "sites": [["Ag", "2a", 0, 0, 0], ["Ag", "4f", 0.25, 0.25, 0.5], ["Ge", "2d", 0, 0.5, 0.5], ["Cl", "4i", 0.1857, 0, 0.1419], ["F", "4i", 0.3837, 0, 0.7226], ["F", "8j", 0.061, 0.2958, 0.7091]], "relaxed_in": "r²SCAN", "starting_structure": "a calculated one from the Alexandria database"}, "values": {"filled_shells": {"Ag 4d": {"electrons_per_atom": 9.7, "centre_eV": -2.1, "lower_mark_eV": -4.0, "upper_mark_eV": -0.9}, "Ge 4s": {"electrons_per_atom": 0.5, "centre_eV": -8.68, "lower_mark_eV": -8.7, "upper_mark_eV": -8.3}, "Ge 4p": {"electrons_per_atom": 0.7, "centre_eV": -5.93, "lower_mark_eV": -6.2, "upper_mark_eV": -4.0}, "Cl 3p": {"electrons_per_atom": 5.5, "centre_eV": -2.87, "lower_mark_eV": -4.9, "upper_mark_eV": -0.5}, "F 2p": {"electrons_per_atom": 5.6, "centre_eV": -3.99, "lower_mark_eV": -6.3, "upper_mark_eV": -2.3}}, "states_at_the_fermi_level_per_eV_per_atom": 0.3, "mean_states_per_eV_per_atom_in_ranges_from_the_fermi_level": {"−1.5 to 0 eV": 0.71, "−0.3 to 0 eV": 0.48, "0 to 0.3 eV": 0.25, "0 to 1.5 eV": 0.056}, "shares_at_the_fermi_level_percent": {"Ag 4d": 52, "Cl 3p": 34, "F 2p": 8, "the rest": 5}, "states_at_the_fermi_level_per_eV_per_atom_of_its_element": {"Ag 4d": 0.63, "Ge 4s": 0.001, "Ge 4p": 0.004, "Cl 3p": 0.62, "F 2p": 0.049}}, "ground_state": {"method": "r²SCAN", "program": "our DFT code", "energy_above_hull_meV_per_atom": 0, "magnetic_order": "ferromagnetic", "kind_of_order_is_decided_in_this_method": false}, "notes_on_the_results": {"notes": ["Within 1.5 eV of the Fermi level the density of states, per eV and atom and averaged over about 0.1 eV, is highest (1.83) at −1.40 eV. It stays above half of that from −2.38 to −1.18 eV, which reaches beyond those 1.5 eV. Within 1.5 eV of the Fermi level it is lowest (0.000) at the upper end of that range.", "The remaining notes are on the crystal's structure and ground state.", "The magnetic order is undecided, since the lowest states are too close to rank with confidence.", "The ground state's Fermi level lies about 0.5 eV below a gap of about 2.4 eV, with 1 hole between them for every 12 atoms."]}, "run_times": {"this_property": ["Our DFT code, r²SCAN single point with density of states (12 atoms, 288 k-points, 2,016-point k-mesh for the density of states, spin-polarised): 78 s on 16 vCPUs (AMD EPYC)."]}}